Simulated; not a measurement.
{"formula": "Ba2Ag2NiO2Se2", "space_group": "I4/mmm", "property": "surface energy and band edges", "of": {"face": "(1 0 3)", "terminations": ["NiO, with BaAg at 0.88 Å beneath it as cut", "BaAg, with OSe2 at 0.90 Å beneath it as cut"]}, "method": {"name": "r²SCAN on a slab", "program": "dft", "known_error": "Magnets with a gap are untested, and on ten faces of other crystals ionisation energies were on average 0.8 eV too low in r²SCAN and 0.4 eV off in HSE06, and up to 1.7 and 1.1 too low."}, "notes": ["The slab was started in the crystal's magnetic order, and no other was tried at the face.", "The band edges are the crystal's own, and leave out the face's states in the gap, which either side may hold.", "The moments are sizes, for each element's outermost atoms, however deep those lie. Each is within a sphere whose radius is about 0.4 of its atom's shortest bond, so a change in that bond at the face changes the value by that alone.", "The slab's two sides differ, so its energy and stress are their means, and any pair of numbers is in the order of the terminations.", "The slab's atoms weren't shaken in DFT, so any distortion that orders the orbitals at the face may have been missed. In our tests with a U on six faces whose ions have a choice of orbitals, shaking lowered two surface energies, by 12 and 23%.", "The slab is bare and stoichiometric. A learned potential (PET-OMat) chose its cut and starting positions, from which r²SCAN relaxed it, with its middle held. A reconstruction may have been missed.", "The remaining notes are on the crystal's structure and ground state.", "r²SCAN can choose the wrong magnetic order, or give one to a crystal that really has none."], "caution": "Some of these results are doubtful; see the notes after them.", "structure": {"cell": {"a": 4.218, "c": 20.013}, "sites": [["Ag", "4d", 0, 0.5, 0.25], ["Ba", "4e", 0, 0, 0.4143], ["Ni", "2a", 0, 0, 0], ["O", "4c", 0, 0.5, 0], ["Se", "4e", 0, 0, 0.161]], "relaxed_in": "r²SCAN", "starting_structure": "a calculated one from the Open Quantum Materials Database", "slab": {"atoms": 90, "thickness_A": 17.8, "surface_cell": {"a": 8.44, "b": 12.03, "gamma": 79.9}}}, "values": {"mean_surface_energy_J_per_m2": 0.62, "ionisation_energy_eV": [4.46, 3.58], "electron_affinity_eV": [3.93, 3.05], "filled_surface_states_above_valence_top_eV": 0.28, "mean_tensile_surface_stress_averaged_over_directions_N_per_m": 0.4, "outer_atoms_move_out_from_slab_middle_A": [{"O": -0.27, "Ni": -0.52}, {"Ag": -0.42, "Ba": -0.18}], "moment_within_spheres_of_topmost_atoms_μB": [{"Ni": 1.42}, {"Ni": 1.51}], "their_moment_within_spheres_in_the_crystal_μB": [{"Ni": 1.54}, {"Ni": 1.54}]}, "ground_state": {"method": "r²SCAN", "program": "dft", "energy_above_hull_meV_per_atom": 62, "magnetic_order": "antiferromagnetic"}, "notes_on_the_results": {"notes": ["Those differ slightly, which adds to the error of any difference between the runs, and can by itself fail a check.", "A calculation of the band edges in HSE06 failed, since the slab's spins changed in one of its runs.", "The cut breaks 8.0 Ba–Se (3.34 Å), 4.0 Ag–Se (2.76 Å), 4.0 Ba–O (2.72 Å) and 2.0 Ni–O (2.11 Å) bonds per nm², besides 4.0 Ag–Ag (2.98 Å) and 2.0 Ni–Se (3.22 Å) contacts, for the two new faces together.", "Another cut of this face gives 0.7 J/m².", "The remaining notes are on the crystal's structure and ground state.", "Without a U, the gap in r²SCAN of a compound with moments on an open d shell can be several times too narrow."]}, "run_times": {"this_property": ["The learned potential PET-OMat, first guess at the structure, which DFT may not use (18 atoms): 12 s on 4 vCPUs (AMD EPYC).", "The learned potential PET-OMat, screening and relaxations of candidate slabs, 4 runs: from 57 s (at most 96 atoms, 1 face) to 3.7 min (at most 96 atoms, 11 faces) on 16 vCPUs, summing to 9.7 min.", "r²SCAN relaxation in a fixed cell, 10 runs (spin-polarised, cell with vacuum): from 80 s (36 atoms, 16 k-points, 5 steps) to 8.8 min (90 atoms, 6 k-points, 6 steps) on 16 vCPUs (AMD EPYC), summing to 47 min.", "r²SCAN single point, 20 runs (spin-polarised): from 23 s (36 atoms, 9 k-points, cell with vacuum) to 17 min (90 atoms, 12 k-points, cell with vacuum) on 16 vCPUs, summing to 81 min.", "r²SCAN single point, 2 runs (90 atoms, 35 k-points, spin-polarised, cell with vacuum): 20 to 21 min each on 32 vCPUs (AMD EPYC).", "r²SCAN single point with band energies, 5 runs (spin-polarised): from 23 s (18 atoms, 75 k-points, bands at 1 k-point) to 12 min (108 atoms, 8 k-points, bands at 17 k-points, cell with vacuum) on 16 vCPUs, summing to 30 min.", "r²SCAN single point with band energies (18 atoms, 36 k-points, bands at 1 k-point, spin-polarised): 22 s on 4 vCPUs (AMD EPYC).", "HSE06 single point with band energies (18 atoms, 36 k-points, bands at 2 k-points, spin-polarised): 96 s on 16 vCPUs (AMD EPYC).", "HSE06 single point, 2 runs (4 k-points, spin-polarised, cell with vacuum): 9.4 min (54 atoms) and 23 min (72 atoms) on 16 vCPUs (AMD EPYC).", "HSE06 single point, with its SCF unconverged, 2 runs (36 atoms, 9 k-points, spin-polarised, cell with vacuum): 7.6 to 11 min each on 16 vCPUs (AMD EPYC).", "HSE06 single point, with its SCF unconverged (54 atoms, 4 k-points, spin-polarised, cell with vacuum): 22 min on 32 vCPUs (AMD EPYC).", "HSE06 single point, 2 runs (36 atoms, 9 k-points, spin-polarised, cell with vacuum): 2.1 to 2.3 h each on 16 vCPUs (AMD EPYC).", "HSE06 single point (54 atoms, 4 k-points, spin-polarised, cell with vacuum): 4.3 h on 32 vCPUs (AMD EPYC).", "r²SCAN single point, 2 runs (spin-polarised, cell with vacuum): 74 s (54 atoms, 4 k-points) and 8.4 min (90 atoms, 12 k-points) on 16 vCPUs (AMD EPYC).", "r²SCAN single point with band energies (90 atoms, 12 k-points, bands at 17 k-points, spin-polarised, cell with vacuum): 14 min on 16 vCPUs (AMD EPYC).", "Together these used 307 vCPU-hours.", "These runs were for 6 cuts of its faces together."]}}